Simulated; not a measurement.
{"formula": "CsCN5", "space_group": "P2_1/c", "property": "phonon spectrum", "method": {"name": "harmonic phonons by finite displacements in r²SCAN", "program": "The DFT code for the forces and phonopy 4.13 for the interpolation, with our own scripts for the force constants and sums", "known_error": "In our tests of r²SCAN on insulators without moments, the highest optical frequency at Γ, without any longitudinal shift, was typically 1.3% from the measured one (91 crystals) and the entropy at 298 K 1.2% (62), with nine in ten within about 6 and 4%, but one soft polar mode was 30% too low."}, "notes": ["The force constants are from frozen waves at 8 distinct wavevectors, on a superlattice that is at least 8 Å across.", "The LO–TO splitting is from Born charges and ε∞ found by perturbation theory with r²SCAN.", "On a superlattice under 10 Å across the displacements may be off by 5% or more, since it has few of the long waves on which they rest.", "The sums over the modes are given whether or not the crystal survives to each temperature, and leave out anharmonicity and thermal expansion.", "An instability between the calculated wavevectors could be missed, as could a weak one to a uniform strain.", "The Debye temperature is that of a Debye spectrum with the same mean frequency, and can lie far from the usual one, which rests on the sound waves.", "The dispersion's lines are in the reciprocal axes of the conventional cell, and run from Γ up to the wave that doubles the primitive cell. A point with * is interpolated, which is least sure for the lowest branches, and can make a real mode imaginary. At ζ = 0 the longitudinal modes have their shift for that direction. On a superlattice under 10 Å across, a low mode with * can be off by half or more, as one was in our test of HfVGe.", "Wavevectors q are in the reciprocal axes of the conventional cell.", "The remaining notes are on the crystal's structure and ground state.", "The gap in r²SCAN is typically 20 to 30% too narrow, by our tests."], "structure": {"cell": {"a": 4.438, "b": 8.737, "c": 11.881, "beta": 93.81}, "sites": [["Cs", "4e", 0.0886, 0.0276, 0.1909], ["C", "4e", 0.2729, 0.6432, 0.0158], ["N", "4e", 0.0575, 0.5455, 0.9661], ["N", "4e", 0.3803, 0.6496, 0.1242], ["N", "4e", 0.3971, 0.1823, 0.9769], ["N", "4e", 0.4075, 0.7466, 0.952], ["N", "4e", 0.413, 0.2405, 0.8739]], "relaxed_in": "r²SCAN", "starting_structure": "a measured one from the Crystallography Open Database"}, "values": {"has_imaginary_modes": false, "highest_frequency_cm-1": 1499, "optical_frequencies_at_gamma_cm-1": [37, 37, 38, 41, 44, 48, 50, 51, 64, 67, 69, 77, 78, 85, 88, 100, 102, 103, 110, 116, 118, 122, 122, 140, 142, 149, 151, 220, 220, 258, 259, 360, 360, 384, 385, 453, 454, 572, 572, 750, 750, 750, 750, 752, 752, 753, 753, 794, 794, 923, 923, 1027, 1028, 1047, 1047, 1053, 1053, 1054, 1054, 1082, 1082, 1084, 1084, 1186, 1187, 1187, 1187, 1216, 1216, 1216, 1216, 1381, 1381, 1387, 1389, 1414, 1416, 1466, 1467, 1496, 1496], "frequencies_at_zone_boundary_cm-1": {"q = (0, 0, 1/2)": [16, 16, 25, 25, 40, 40, 46, 46, 48, 48, 57, 57, 66, 66, 72, 72, 86, 86, 105, 105, 111, 111, 120, 120, 128, 128, 142, 142, 150, 150, 220, 220, 258, 258, 360, 360, 384, 384, 454, 454, 572, 572, 750, 750, 750, 750, 752, 752, 753, 753, 794, 794, 923, 923, 1028, 1028, 1047, 1047, 1053, 1053, 1054, 1054, 1082, 1082, 1084, 1084, 1187, 1187, 1187, 1187, 1216, 1216, 1216, 1216, 1381, 1381, 1389, 1389, 1415, 1415, 1466, 1466, 1496, 1496], "q = (0, 1/2, 0)": [25, 25, 36, 36, 38, 38, 43, 43, 50, 50, 60, 60, 66, 66, 71, 71, 83, 83, 101, 101, 110, 110, 116, 116, 122, 122, 141, 141, 164, 164, 215, 215, 259, 259, 359, 359, 384, 384, 454, 454, 572, 572, 749, 749, 751, 751, 752, 752, 754, 754, 794, 794, 923, 923, 1030, 1030, 1046, 1046, 1054, 1054, 1054, 1054, 1082, 1082, 1084, 1084, 1186, 1186, 1187, 1187, 1216, 1216, 1218, 1218, 1381, 1381, 1388, 1388, 1414, 1414, 1466, 1466, 1496, 1496], "q = (1/2, 0, 0)": [29, 39, 43, 46, 51, 51, 57, 57, 60, 60, 62, 62, 72, 77, 86, 86, 95, 96, 108, 110, 119, 119, 124, 133, 133, 134, 140, 141, 146, 146, 190, 191, 258, 259, 359, 360, 385, 385, 455, 455, 572, 572, 747, 747, 750, 750, 751, 752, 753, 753, 798, 798, 928, 928, 1031, 1032, 1043, 1044, 1055, 1055, 1055, 1055, 1082, 1082, 1082, 1083, 1184, 1184, 1186, 1186, 1218, 1218, 1219, 1219, 1382, 1382, 1385, 1386, 1415, 1415, 1466, 1466, 1498, 1499], "q = (0, 1/2, 1/2)": [30, 30, 34, 34, 39, 39, 40, 40, 50, 50, 61, 61, 65, 65, 71, 71, 82, 82, 104, 104, 106, 106, 120, 120, 120, 120, 141, 141, 164, 164, 215, 215, 258, 258, 359, 359, 384, 384, 454, 454, 572, 572, 749, 749, 751, 751, 752, 752, 754, 754, 794, 794, 923, 923, 1030, 1030, 1045, 1045, 1054, 1054, 1054, 1054, 1082, 1082, 1084, 1084, 1186, 1186, 1186, 1186, 1216, 1216, 1218, 1218, 1381, 1381, 1388, 1388, 1414, 1414, 1466, 1466, 1496, 1496], "q = (1/2, 0, 1/2)": [36, 36, 46, 46, 52, 52, 54, 54, 58, 58, 62, 62, 76, 76, 90, 90, 92, 92, 109, 109, 119, 119, 128, 128, 134, 134, 141, 141, 146, 146, 190, 190, 259, 259, 359, 359, 385, 385, 455, 455, 572, 572, 747, 747, 750, 750, 752, 752, 753, 753, 798, 798, 928, 928, 1032, 1032, 1043, 1043, 1055, 1055, 1055, 1055, 1082, 1082, 1083, 1083, 1184, 1184, 1186, 1186, 1218, 1218, 1219, 1219, 1382, 1382, 1386, 1386, 1415, 1415, 1466, 1466, 1498, 1498], "q = (1/2, 1/2, 0)": [41, 41, 46, 46, 53, 53, 54, 54, 61, 61, 64, 64, 75, 75, 86, 86, 96, 96, 114, 114, 122, 122, 124, 124, 127, 127, 140, 140, 143, 143, 196, 196, 258, 258, 360, 360, 384, 384, 454, 454, 572, 572, 747, 747, 749, 749, 752, 752, 753, 753, 798, 798, 928, 928, 1032, 1032, 1044, 1044, 1054, 1054, 1056, 1056, 1082, 1082, 1083, 1083, 1184, 1184, 1186, 1186, 1218, 1218, 1218, 1218, 1382, 1382, 1385, 1385, 1415, 1415, 1466, 1466, 1498, 1498], "q = (1/2, 1/2, 1/2)": [44, 44, 44, 44, 53, 53, 55, 55, 56, 56, 66, 66, 75, 75, 91, 91, 91, 91, 114, 114, 122, 122, 123, 123, 129, 129, 141, 141, 141, 141, 196, 196, 258, 258, 360, 360, 384, 384, 454, 454, 572, 572, 747, 747, 749, 749, 752, 752, 753, 753, 798, 798, 928, 928, 1032, 1032, 1044, 1044, 1054, 1054, 1056, 1056, 1082, 1082, 1083, 1083, 1184, 1184, 1186, 1186, 1218, 1218, 1218, 1218, 1382, 1382, 1385, 1385, 1415, 1415, 1466, 1466, 1499, 1499]}, "dispersion_cm-1": {"(ζ, 0, 0)": {"ζ = 0": [0, 0, 0, 37, 37, 38, 41, 44, 48, 50, 51, 64, 67, 70, 78, 85, 88, 95, 102, 103, 104, 110, 116, 118, 122, 123, 140, 142, 149, 154, 220, 220, 258, 259, 360, 360, 384, 385, 453, 454, 572, 573, 749, 750, 750, 750, 752, 753, 753, 756, 794, 795, 923, 923, 1027, 1032, 1047, 1047, 1053, 1053, 1054, 1054, 1082, 1082, 1084, 1084, 1186, 1187, 1187, 1187, 1216, 1216, 1216, 1218, 1381, 1381, 1387, 1389, 1414, 1416, 1466, 1467, 1496, 1496], "ζ = 1/4*": [29, 34, 40, 44, 48, 50, 51, 53, 55, 56, 60, 68, 77, 80, 88, 94, 96, 98, 99, 101, 116, 121, 122, 122, 127, 130, 140, 142, 144, 147, 208, 209, 240, 244, 360, 360, 386, 386, 454, 454, 571, 572, 748, 748, 749, 749, 753, 754, 756, 757, 796, 796, 922, 923, 1033, 1035, 1043, 1043, 1053, 1053, 1057, 1057, 1082, 1082, 1083, 1083, 1185, 1185, 1186, 1187, 1215, 1216, 1219, 1219, 1381, 1381, 1386, 1387, 1414, 1415, 1467, 1467, 1497, 1497], "ζ = 1/2": [29, 39, 43, 46, 51, 51, 57, 57, 60, 60, 62, 62, 72, 77, 86, 86, 95, 96, 108, 110, 119, 119, 124, 133, 133, 134, 140, 141, 146, 146, 190, 191, 258, 259, 359, 360, 385, 385, 455, 455, 572, 572, 747, 747, 750, 750, 751, 752, 753, 753, 798, 798, 928, 928, 1031, 1032, 1043, 1044, 1055, 1055, 1055, 1055, 1082, 1082, 1082, 1083, 1184, 1184, 1186, 1186, 1218, 1218, 1219, 1219, 1382, 1382, 1385, 1386, 1415, 1415, 1466, 1466, 1498, 1499]}, "(0, ζ, 0)": {"ζ = 0": [0, 0, 0, 37, 37, 38, 41, 44, 48, 50, 54, 65, 69, 77, 78, 81, 85, 88, 100, 103, 105, 110, 116, 118, 122, 122, 140, 145, 151, 155, 220, 220, 258, 259, 360, 360, 384, 385, 453, 454, 572, 573, 749, 750, 750, 750, 752, 753, 753, 755, 794, 794, 923, 923, 1029, 1030, 1047, 1047, 1053, 1053, 1054, 1054, 1082, 1082, 1084, 1084, 1186, 1187, 1187, 1187, 1216, 1216, 1216, 1218, 1381, 1381, 1387, 1390, 1414, 1416, 1466, 1467, 1496, 1496], "ζ = 1/4*": [12, 21, 26, 36, 36, 40, 43, 44, 46, 52, 56, 63, 65, 73, 75, 76, 84, 85, 101, 102, 110, 110, 114, 116, 120, 124, 141, 144, 157, 160, 217, 218, 258, 259, 359, 359, 384, 385, 454, 454, 572, 573, 749, 749, 751, 751, 753, 753, 753, 755, 794, 794, 923, 923, 1030, 1030, 1046, 1046, 1053, 1053, 1054, 1054, 1082, 1082, 1084, 1084, 1186, 1187, 1187, 1187, 1216, 1216, 1217, 1218, 1381, 1381, 1387, 1389, 1414, 1415, 1466, 1467, 1496, 1496], "ζ = 1/2": [25, 25, 36, 36, 38, 38, 43, 43, 50, 50, 60, 60, 66, 66, 71, 71, 83, 83, 101, 101, 110, 110, 116, 116, 122, 122, 141, 141, 164, 164, 215, 215, 259, 259, 359, 359, 384, 384, 454, 454, 572, 572, 749, 749, 751, 751, 752, 752, 754, 754, 794, 794, 923, 923, 1030, 1030, 1046, 1046, 1054, 1054, 1054, 1054, 1082, 1082, 1084, 1084, 1186, 1186, 1187, 1187, 1216, 1216, 1218, 1218, 1381, 1381, 1388, 1388, 1414, 1414, 1466, 1466, 1496, 1496]}, "(0, 0, ζ)": {"ζ = 0": [0, 0, 0, 37, 38, 39, 41, 44, 48, 50, 51, 64, 67, 69, 77, 78, 85, 88, 102, 103, 110, 116, 116, 118, 122, 134, 142, 144, 149, 151, 220, 220, 258, 259, 360, 360, 384, 385, 453, 454, 572, 572, 749, 750, 750, 750, 752, 752, 753, 753, 794, 794, 923, 923, 1027, 1029, 1047, 1047, 1053, 1053, 1054, 1054, 1082, 1082, 1084, 1084, 1187, 1187, 1187, 1187, 1216, 1216, 1216, 1216, 1381, 1381, 1389, 1389, 1414, 1416, 1466, 1467, 1496, 1496], "ζ = 1/4*": [10, 10, 22, 32, 32, 40, 44, 45, 46, 50, 57, 61, 67, 68, 72, 76, 85, 87, 103, 105, 108, 115, 119, 121, 122, 133, 142, 143, 149, 150, 220, 220, 258, 259, 360, 360, 384, 385, 453, 454, 572, 572, 750, 750, 750, 750, 752, 752, 753, 753, 794, 794, 923, 923, 1027, 1028, 1047, 1047, 1053, 1053, 1054, 1054, 1082, 1082, 1084, 1084, 1187, 1187, 1187, 1187, 1216, 1216, 1216, 1216, 1381, 1381, 1389, 1389, 1414, 1415, 1466, 1467, 1496, 1496], "ζ = 1/2": [16, 16, 25, 25, 40, 40, 46, 46, 48, 48, 57, 57, 66, 66, 72, 72, 86, 86, 105, 105, 111, 111, 120, 120, 128, 128, 142, 142, 150, 150, 220, 220, 258, 258, 360, 360, 384, 384, 454, 454, 572, 572, 750, 750, 750, 750, 752, 752, 753, 753, 794, 794, 923, 923, 1028, 1028, 1047, 1047, 1053, 1053, 1054, 1054, 1082, 1082, 1084, 1084, 1187, 1187, 1187, 1187, 1216, 1216, 1216, 1216, 1381, 1381, 1389, 1389, 1415, 1415, 1466, 1466, 1496, 1496]}}, "density_of_states": {"bin_width_cm-1": 100, "percent_of_modes": [22, 15, 4, 5, 2, 2, 0, 12, 0, 2, 14, 5, 5, 5, 7]}, "mean_frequency_cm-1": 632, "mean_frequency_by_element_cm-1": {"Cs": 56, "C": 937, "N": 687}, "debye_temperature_of_the_mean_frequency_K": 1213, "widest_gap_cm-1": 174, "branch_groups": [{"branches": 30, "range_cm-1": [0, 164], "kinetic_energy_percent": {"N": 55, "Cs": 40}}, {"branches": 2, "range_cm-1": [190, 220], "kinetic_energy_percent": {"N": 82, "C": 18}}, {"branches": 2, "range_cm-1": [240, 259], "kinetic_energy_percent": {"N": 86, "C": 14}}, {"branches": 2, "range_cm-1": [359, 360], "kinetic_energy_percent": {"N": 81, "C": 19}}, {"branches": 2, "range_cm-1": [384, 386], "kinetic_energy_percent": {"N": 80, "C": 20}}, {"branches": 2, "range_cm-1": [453, 455], "kinetic_energy_percent": {"N": 90}}, {"branches": 2, "range_cm-1": [571, 573], "kinetic_energy_percent": {"N": 92}}, {"branches": 8, "range_cm-1": [747, 757], "kinetic_energy_percent": {"N": 85, "C": 15}}, {"branches": 2, "range_cm-1": [794, 798], "kinetic_energy_percent": {"C": 64, "N": 36}}, {"branches": 2, "range_cm-1": [922, 928], "kinetic_energy_percent": {"N": 94}}, {"branches": 2, "range_cm-1": [1027, 1035], "kinetic_energy_percent": {"N": 97}}, {"branches": 6, "range_cm-1": [1042, 1058], "kinetic_energy_percent": {"N": 93}}, {"branches": 4, "range_cm-1": [1082, 1084], "kinetic_energy_percent": {"N": 99}}, {"branches": 4, "range_cm-1": [1184, 1187], "kinetic_energy_percent": {"N": 98}}, {"branches": 4, "range_cm-1": [1215, 1220], "kinetic_energy_percent": {"N": 100}}, {"branches": 4, "range_cm-1": [1380, 1390], "kinetic_energy_percent": {"C": 70, "N": 30}}, {"branches": 2, "range_cm-1": [1414, 1416], "kinetic_energy_percent": {"C": 56, "N": 44}}, {"branches": 2, "range_cm-1": [1466, 1467], "kinetic_energy_percent": {"C": 77, "N": 23}}, {"branches": 2, "range_cm-1": [1496, 1499], "kinetic_energy_percent": {"N": 96}}], "zero_point_energy_meV_per_atom": 117.6, "vibrational_free_energy_meV_per_atom": {"50 K": 117, "100 K": 114, "200 K": 101, "298 K": 82, "600 K": -1, "1000 K": -158}, "vibrational_entropy_J_per_K_mol_atoms": {"50 K": 3.9, "100 K": 8.8, "200 K": 15.6, "298 K": 20.5, "600 K": 32.1, "1000 K": 42.8}, "isochoric_heat_capacity_J_per_K_mol_atoms": {"50 K": 5.6, "100 K": 8.5, "200 K": 11.2, "298 K": 13.6, "600 K": 19.4, "1000 K": 22.5}, "isochoric_specific_heat_at_298_K_J_per_g_K": 0.444, "mean_on_site_force_constant_N_per_m": {"Cs": 28, "C": 801, "N": 570}, "rms_displacement_along_one_axis_at_298_K_Å": {"Cs": 0.162, "C": 0.133, "N": 0.154}, "rms_displacement_along_one_axis_at_0_K_Å": {"Cs": 0.051, "C": 0.061, "N": 0.069}, "rms_displacement_by_axis_at_298_K_Å": {"Cs": {"a": 0.155, "b": 0.173, "c": 0.158}, "C": {"a": 0.129, "b": 0.133, "c": 0.139}, "N": {"a": 0.151, "b": 0.153, "c": 0.16}}}, "ground_state": {"method": "r²SCAN", "program": "dft", "energy_above_hull_meV_per_atom": 244, "magnetic_order": "none"}, "notes_on_the_results": {"notes": ["The optical frequencies at Γ are without the shift of the longitudinal modes, which takes none above the highest.", "The zone's boundary is listed only where a wave doubles the cell. The softest mode there has 63% of its kinetic energy on Cs and 32% on N."]}, "run_times": {"this_property": ["r²SCAN single point, 192 runs: from 8 s (28 atoms, 48 k-points) to 29 s (56 atoms, 24 k-points) on 16 vCPUs, summing to 61 min.", "r²SCAN DFPT permittivity and Born charges with their ground state (28 atoms, 36 k-points, further k-points of its own for the field's response): 19 s on 16 vCPUs (AMD EPYC).", "phonopy, phonon spectrum and thermal properties from given force constants (28 atoms): 7 s on 4 vCPUs (AMD EPYC).", "phonopy, phonon density of states from given force constants (28 atoms): 3 s on 4 vCPUs (AMD EPYC).", "phonopy, phonon dispersion from given force constants (28 atoms): 2 s on 4 vCPUs (AMD EPYC).", "Together these used 16 vCPU-hours."]}}